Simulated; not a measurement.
{"formula": "Ba5YO6", "space_group": "C2/m", "property": "electric field gradients and quadrupole couplings", "method": {"name": "r²SCAN", "program": "dft", "known_error": "In our tests on 74 crystals, 83 quadrupole couplings of various elements lay typically 10% from the measured ones, and within 25% four times in five, though small ones can be far off."}, "notes": ["The gradients are for atoms at rest. Vzz is the tensor's principal value of largest size. A coupling is the size of eQVzz/h, for the isotope's tabulated quadrupole moment Q (Stone, IAEA, INDC(NDS)-0833, 2021). A site's number counts its element's sites in the structure's order."], "caution": "Some of these results are doubtful; see the notes after them.", "structure": {"cell": {"a": 6.614, "b": 11.473, "c": 6.567, "beta": 109.49}, "sites": [["Ba", "2a", 0, 0, 0], ["Ba", "4g", 0, 0.3346, 0], ["Ba", "4h", 0, 0.1672, 0.5], ["Y", "2d", 0, 0.5, 0.5], ["O", "4i", 0.2862, 0, 0.728], ["O", "8j", 0.2186, 0.3558, 0.7207]], "relaxed_in": "r²SCAN", "starting_structure": "a calculated one from the Alexandria database"}, "values": {"sites": {"Ba1": {"Vzz_1e21_V_per_m2": -22.4, "asymmetry": 0.48, "isotope": "137Ba", "quadrupole_coupling_size_MHz": 128, "highest_NQR_line_MHz": 66.3}, "Ba2": {"Vzz_1e21_V_per_m2": -12.8, "asymmetry": 0.5, "isotope": "137Ba", "quadrupole_coupling_size_MHz": 73.1, "highest_NQR_line_MHz": 38.0}, "Ba3": {"Vzz_1e21_V_per_m2": 12.9, "asymmetry": 0.09, "isotope": "137Ba", "quadrupole_coupling_size_MHz": 73.8, "highest_NQR_line_MHz": 36.9}, "Y": {"Vzz_1e21_V_per_m2": 1.81, "asymmetry": 0.31}, "O1": {"Vzz_1e21_V_per_m2": 1.43, "asymmetry": 0.32, "Vzz_axis": "towards a neighbouring Y", "isotope": "17O", "quadrupole_coupling_size_MHz": 0.886, "highest_NQR_line_MHz": 0.261}, "O2": {"Vzz_1e21_V_per_m2": 1.46, "asymmetry": 0.21, "Vzz_axis": "towards a neighbouring Y", "isotope": "17O", "quadrupole_coupling_size_MHz": 0.905, "highest_NQR_line_MHz": 0.269}}}, "ground_state": {"method": "r²SCAN", "program": "dft", "energy_above_hull_meV_per_atom": 33, "magnetic_order": "none"}, "notes_on_the_results": {"notes": ["By Löwdin's projections, O1's p orbital along the axis of Vzz holds 1.65 electrons, and the two across it 1.67 each on average; O2's p orbital along the axis of Vzz holds 1.65 electrons, and the two across it 1.67 each on average. These counts move charge from anions to cations, so they compare only between sites with like neighbours, and to about 0.03 electron. In our tests an imbalance of under 0.2 electron followed the gradient poorly.", "At Ba1, Ba2, Ba3 and Y, a coarser mesh of k-points may change the gradient by up to a quarter, or by 0.04 × 10²¹ V/m² where it is small.", "The remaining notes are on the crystal's structure and ground state.", "The ground state's Fermi level lies about 0.7 eV above a gap of about 2.5 eV, with 1 electron between them for every 12 atoms."]}, "run_times": {"this_property": ["r²SCAN single point with electric field gradients, 2 runs (12 atoms): 9 s (448 k-points) and 22 s (840 k-points) on 16 vCPUs.", "r²SCAN single point (12 atoms, 448 k-points): 10 s on 16 vCPUs (AMD EPYC).", "Together these used 11 vCPU-minutes."]}}